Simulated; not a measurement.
{"formula": "ZnC4N6", "space_group": "Pnma", "property": "orbital make-up of the electronic states", "method": {"name": "r²SCAN+rVV10, with Löwdin's projections of the states", "program": "our DFT code", "known_error": "In our tests on 61 crystals, our DFT code and VASP agreed within 0.05 eV on a centre and 1 point on a share nine times in ten, but another choice of orbitals often changes a share by 10 to 60% of itself, and typically moves a centre by 0.1 eV, or by 0.3 for an early metal's d and 0.7 for a metal's p."}, "notes": ["Our DFT code projects the states on free atoms' orbitals, made orthogonal by Löwdin's method, and our own script averages over energy, so counts and shares are approximate.", "A shell's centre is the mean energy of the middle 80% of its filled states, over all its element's atoms, and its marks are the means around their 10% and 90% points. Its count includes its share of the bonds, so a formally empty shell has one too.", "What a shell has below the lowest energy that is counted, as in the 2s bands of N, O and F, is left out, so its count can be short.", "In our tests against measurement (in arXiv:1505.05245 and arXiv:2007.11150), r²SCAN put the d states of Zn and Cd 1.6 to 3.2 eV too high.", "Energies are from the valence-band top, and states are counted down to −12 eV, or −17 for Zn 3d. A shell may have gaps between its marks, so its centre is a mean and needn't be a level. Weight in a distant band can pull a mark far out, and the centre too.", "The shares of the highest filled and the lowest empty state are means over any states that are degenerate with them. Those within 0.3 eV can differ, since a flatter band nearby can outweigh that state.", "The rest of the states lies in shells that aren't named, such as most elements' outer s, or in no orbital, as between the atoms. Most metals' empty p shells aren't projected on, so their neighbours' counts and shares take in part of that weight.", "The remaining notes are on the crystal's structure and ground state.", "The gap in r²SCAN+rVV10 is typically 20 to 30% too narrow, by our tests."], "structure": {"cell": {"a": 7.659, "b": 7.6, "c": 11.332}, "sites": [["Zn", "4c", 0.2163, 0.25, 0.1558], ["C", "4c", 0.0643, 0.25, 0.478], ["C", "4c", 0.3627, 0.25, 0.4724], ["C", "8d", 0.2258, 0.1007, 0.7755], ["N", "4c", 0.0042, 0.25, 0.0649], ["N", "4c", 0.1612, 0.25, 0.8039], ["N", "4c", 0.2155, 0.25, 0.5259], ["N", "4c", 0.4188, 0.25, 0.0525], ["N", "8d", 0.2261, 0.0425, 0.2569]], "relaxed_in": "r²SCAN+rVV10", "starting_structure": "a measured one from the Crystallography Open Database"}, "values": {"filled_shells": {"Zn 3d": {"electrons_per_atom": 9.9, "centre_eV": -4.62, "lower_mark_eV": -6.4, "upper_mark_eV": -2.6}, "C 2p": {"electrons_per_atom": 2.1, "centre_eV": -4.53, "lower_mark_eV": -9.8, "upper_mark_eV": -2.3}, "N 2p": {"electrons_per_atom": 3.9, "centre_eV": -3.51, "lower_mark_eV": -8.6, "upper_mark_eV": -0.3}}, "shares_within_0.3_eV_of_the_valence_band_top_percent": {"N 2p": 94, "Zn 3d": 3, "C 2p": 1, "the rest": 2}, "shares_within_0.3_eV_of_the_conduction_band_bottom_percent": {"C 2p": 49, "N 2p": 34, "the rest": 17}, "shares_of_the_highest_filled_state_percent": {"N 2p": 95, "Zn 3d": 2, "C 2p": 1, "the rest": 1}, "shares_of_the_lowest_empty_state_percent": {"C 2p": 52, "N 2p": 35, "the rest": 13}}, "ground_state": {"method": "r²SCAN+rVV10", "program": "our DFT code", "energy_above_hull_meV_per_atom": 293, "magnetic_order": "none"}, "run_times": {"this_property": ["Our DFT code, r²SCAN+rVV10 single point with density of states (44 atoms, 48 k-points, 320-point k-mesh for the density of states): 66 s on 16 vCPUs (AMD EPYC)."]}}